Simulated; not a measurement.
{"formula": "Au5AlSn2", "space_group": "C2/m", "property": "Bader charges", "method": {"name": "r²SCAN, with Bader's analysis of the density", "program": "our DFT code", "known_error": "In our tests on over 100 crystals, our DFT code's and VASP's mean charges of an element differed by 0.01 e in the median, and by about 0.3 e at most, in perchlorates, where our DFT code's match a calculation with all the electrons."}, "notes": ["Sites are numbered by element in the order of the structure's list, and are given only where an element's atoms differ by 0.05 e or more.", "A Bader charge is not an oxidation state: in a salt it's usually smaller, and in an alloy it also counts how the atoms share the space.", "Our own script averages the atoms' charges, and gives any maximum of the density on a bond between two like atoms of a non-metal or metalloid to those atoms.", "Electrons between the atoms, as in an electride, count as an atom's unless the density has a maximum there.", "The values leave out spin–orbit coupling."], "structure": {"cell": {"a": 9.05, "b": 7.046, "c": 5.181, "beta": 98.07}, "sites": [["Au", "2a", 0, 0, 0], ["Au", "8j", 0.119, 0.3001, 0.3236], ["Al", "2c", 0, 0, 0.5], ["Sn", "4i", 0.326, 0, 0.1615]], "relaxed_in": "r²SCAN", "starting_structure": "a calculated one from the Alexandria database"}, "values": {"mean_charges_e": {"Au": -0.69, "Al": 1.91, "Sn": 0.77}, "charges_of_unlike_sites_e": {"Au1": -0.79, "Au2": -0.67}, "mean_basin_volumes_Å3": {"Au": 23.1, "Al": 7.8, "Sn": 20.0}}, "ground_state": {"method": "r²SCAN", "program": "our DFT code", "energy_above_hull_meV_per_atom": 115, "magnetic_order": "none"}, "run_times": {"this_property": ["Our DFT code, r²SCAN single point with Bader charges (8 atoms, 600 k-points): 11 s on 16 vCPUs (AMD EPYC)."]}}